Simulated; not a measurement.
{"formula": "NH4FeBP2O8(OH)", "space_group": "P2_1/c", "property": "Bader charges", "method": {"name": "r²SCAN+U (U = 2.5 eV on Fe), with Bader's analysis of the density", "program": "our DFT code", "known_error": "In our tests on over 100 crystals, our DFT code's and VASP's mean charges of an element differed by 0.01 e in the median, and by about 0.3 e at most, in perchlorates, where our DFT code's match a calculation with all the electrons."}, "notes": ["Sites are numbered by element in the order of the structure's list, and are given only where an element's atoms differ by 0.05 e or more.", "A Bader charge is not an oxidation state: in a salt it's usually smaller, and in an alloy it also counts how the atoms share the space.", "Our own script averages the atoms' charges, and gives any maximum of the density on a bond between two like atoms of a non-metal or metalloid to those atoms.", "The remaining notes are on the crystal's structure and ground state.", "In our tests on oxides, the gap in r²SCAN with a U missed measured ones by 0.5 eV on average, and was about as often too wide as too narrow.", "r²SCAN+U can choose the wrong magnetic order, or give one to a crystal that really has none."], "values": {"mean_charges_e": {"N": -1.16, "H": 0.53, "Fe": 2.06, "B": 2.45, "P": 3.89, "O": -1.53}, "charges_of_unlike_sites_e": {"H1": 0.49, "H2": 0.53, "H3": 0.51, "H4": 0.5, "H5": 0.61, "O1": -1.51, "O2": -1.52, "O3": -1.51, "O4": -1.61, "O5": -1.37, "O6": -1.52, "O7": -1.51, "O8": -1.62, "O9": -1.61}, "mean_basin_volumes_Å3": {"N": 15.4, "H": 2.8, "Fe": 7.4, "B": 1.1, "P": 2.7, "O": 15.3}}, "structure": {"cell": {"a": 9.47, "b": 8.265, "c": 9.764, "beta": 103.13}, "sites": [["N", "4e", 0.1747, 0.0932, 0.0686], ["H", "4e", 0.1088, 0.1874, 0.0266], ["H", "4e", 0.1389, 0.0463, 0.1532], ["H", "4e", 0.1738, 0.005, -0.006], ["H", "4e", 0.2776, 0.1353, 0.1068], ["H", "4e", 0.3963, 0.0836, 0.5019], ["Fe", "4e", 0.2111, 0.6563, 0.934], ["B", "4e", 0.3323, 0.0661, 0.6902], ["P", "4e", 0.0772, 0.5572, 0.2053], ["P", "4e", 0.4207, 0.7442, 0.7229], ["O", "4e", 0.0732, 0.514, 0.8047], ["O", "4e", 0.0865, 0.6623, 0.0789], ["O", "4e", 0.1165, 0.6479, 0.3461], ["O", "4e", 0.1873, 0.0867, 0.7162], ["O", "4e", 0.3123, 0.0519, 0.5357], ["O", "4e", 0.3501, 0.632, 0.8109], ["O", "4e", 0.3638, 0.7186, 0.5666], ["O", "4e", 0.407, 0.5757, 0.2642], ["O", "4e", 0.4117, 0.2146, 0.7384]], "relaxed_in": "r²SCAN+U (U = 2.5 eV on Fe)", "starting_structure": "a measured one from the Crystallography Open Database"}, "ground_state": {"method": "r²SCAN+U", "program": "our DFT code", "energy_above_hull_meV_per_atom": 0, "magnetic_order": "antiferromagnetic"}, "notes_on_the_results": {"notes": ["The basins leave out 3% of the cell, where the density is under 0.001 electrons per bohr³."]}, "run_times": {"this_property": ["Our DFT code, r²SCAN+U single point with Bader charges (76 atoms, 60 k-points, spin-polarised): 3.7 min on 16 vCPUs (AMD EPYC)."]}}